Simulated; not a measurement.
{"material": "amorphous La₇₃Si₂₇ oxide", "family": "amorphous high-κ oxides", "design": {"base": "La", "second": "Si", "second_percent": 27, "third": null, "third_percent": 0, "fourth": null, "fourth_percent": 0, "nitrogen": 0}, "nominal_atomic_percent": {"La": 27.7, "O": 62.05, "Si": 10.25}, "method": "One cell of this glass, which learned potentials quenched from the melt and DFT then relaxed. One cell's values scatter about the glass's. Springs kept the hot anions from pairing. So fast a quench leaves more disorder than a real glass has, and the composition may really crystallise or unmix. VASP then calculated the cells in r²SCAN+rVV10 at one k-point, without spin. A cell counts as relaxed if no force is over 0.15 eV/Å. A learned potential proposes how the ions follow a strain or a field, and directions in which it slides are pinned. That can leave one cell's modulus a fifth too high. The moduli are Voigt's averages, an upper bound. Neighbours are counted within 1.32 times the cation's usual distance to its three nearest anions, and their means are over the cations. The mean bond length averages each kind of bond's median. The formation energy is from the elements' crystals and molecules, whose runs had their own cutoff and k-meshes, with no correction. The electrons' responses are plain r²SCAN's. The spectrum is of independent electrons on a finer mesh, with the empty bands raised by HSE06's shift. Tauc's line is fitted where α is 30,000 to 200,000 per cm, and no gap is given where it ends well below the cells' lowest transitions. The index is at 633 nm, from ε∞ in a finite field, with that spectrum's dispersion.", "check_against_measurements": {"summary": "Against measurements on dense films and bulk glasses of oxides and oxynitrides, this method's mean error, and its root-mean-square error in a change, were: density 1% low and 5% (45 cases); Young's modulus 18% low and 21% (29 cases); index 1% high and 3% (34 cases); dielectric constant κ 3% low and 37% (76 cases); Tauc gap 13% low and 23% (31 cases, and 1 with no value). Over amorphous materials of all sorts, they were 1% high and 2% for 50 bond lengths, and 1% high and 13% for 53 coordination numbers. No formation energy or thermal conductivity was compared.", "properties": {"density": {"bar": "met", "least_change_taken_as_resolved": "12%"}, "Young's modulus": {"bar": "missed, with an error in a change of 21% (23% among films), against a bar of 11% and 64% for predicting no change", "least_change_taken_as_resolved": "26%"}, "refractive index": {"bar": "missed, with an error in a change of 4.1% among films, against a bar of 3.5% and 19% for predicting no change", "least_change_taken_as_resolved": "7%"}, "dielectric constant κ": {"bar": "missed, with an error in a change of 37% (45% among films), against a bar of 15% and 90% for predicting no change", "least_change_taken_as_resolved": "57%"}, "Tauc gap": {"bar": "missed, with an error in a change of 23%, against a bar of 9% and 39% for predicting no change", "least_change_taken_as_resolved": "26%"}, "mean bond length": {"bar": "missed, with an error in a change of 2.7% among films, against a bar of 2% and 22% for predicting no change", "least_change_taken_as_resolved": "4%"}, "mean coordination number": {"bar": "missed, with an error in a change of 13% (15% among films), against a bar of 10% and 69% for predicting no change", "least_change_taken_as_resolved": "17%"}}}, "known_limit": "In the comparison with measurements, five of nine films with much La or Zr had a calculated κ of 1.6 to 1.8 times the measured one, though two of LaLuO₃ had a third too little. So a rise in κ that comes from adding either may not be real.", "atoms_in_the_cell": {"La": 28, "O": 62, "Si": 10}, "density_g_per_cm3": 5.572, "youngs_modulus_gpa": 71.52, "mean_coordination": 6.263, "mean_bond_length_angstrom": 2.353, "formation_energy_ev_per_atom": -3.586, "bulk_modulus_gpa": 75.478, "shear_modulus_gpa": 26.645, "failures": [], "structure_from_the_learned_potential": {"cubic_cell_side_angstrom": 11.584, "positions_angstrom": {"La": [[1.461, 1.527, 6.17], [5.559, 7.674, 6.136], [3.984, 5.102, 3.722], [11.417, 4.431, 5.18], [9.234, 7.266, 6.045], [1.581, 11.289, 2.82], [10.694, 8.929, 9.152], [8.089, 5.322, 2.856], [8.201, 11.168, 10.735], [4.663, 10.931, 0.691], [3.28, 4.534, 7.334], [7.098, 4.014, 5.893], [7.194, 8.837, 2.858], [6.508, 0.134, 6.878], [9.643, 1.529, 7.936], [3.561, 9.423, 8.836], [6.955, 3.13, 10.331], [6.503, 2.302, 2.14], [1.415, 8.872, 0.246], [11.433, 4.677, 9.141], [0.674, 0.464, 10.236], [3.482, 3.179, 11.29], [9.348, 1.042, 4.361], [9.081, 6.576, 11.401], [1.529, 7.516, 5.865], [5.385, 6.554, 11.43], [9.999, 2.797, 0.823], [0.763, 5.708, 1.336]], "O": [[1.753, 5.169, 10.809], [10.528, 0.101, 2.455], [4.989, 5.259, 5.981], [5.53, 7.778, 9.219], [10.011, 11.127, 9.361], [9.08, 5.1, 5.049], [0.351, 7.086, 3.76], [9.615, 11.069, 6.256], [0.988, 3.572, 7.303], [1.324, 9.754, 9.597], [7.248, 5.602, 9.959], [3.631, 2.185, 6.963], [1.656, 2.022, 3.779], [2.55, 3.884, 2.014], [9.528, 8.436, 4.005], [8.267, 4.334, 0.722], [4.946, 2.638, 9.144], [2.21, 5.265, 5.273], [6.163, 4.179, 3.605], [7.945, 1.866, 6.224], [5.35, 4.284, 0.366], [0.042, 3.815, 2.625], [10.796, 2.191, 5.664], [2.394, 10.976, 0.416], [3.226, 6.635, 1.801], [11.23, 6.242, 6.527], [7.223, 7.022, 1.306], [7.151, 7.199, 4.525], [3.974, 5.283, 9.618], [8.425, 3.959, 8.318], [5.982, 10.061, 10.278], [11.28, 9.048, 6.745], [4.966, 1.55, 0.439], [4.443, 0.05, 8.195], [3.043, 7.572, 10.551], [10.119, 6.734, 2.036], [9.548, 6.32, 8.87], [6.736, 9.461, 7.687], [2.41, 9.041, 2.575], [5.935, 1.164, 4.496], [6.37, 11.239, 2.428], [7.421, 6.17, 7.272], [3.431, 8.417, 6.914], [1.109, 1.846, 1.157], [3.917, 11.426, 3.215], [10.869, 2.407, 9.896], [5.855, 10.123, 4.791], [11.055, 10.582, 0.143], [2.602, 1.598, 9.391], [8.799, 9.868, 1.334], [0.292, 0.026, 7.515], [8.013, 1.61, 0.258], [7.568, 0.997, 8.935], [1.826, 6.303, 8.452], [11.262, 9.164, 2.22], [8.665, 2.745, 2.987], [4.914, 8.643, 1.76], [11.261, 7.627, 10.988], [8.162, 8.671, 9.846], [0.489, 10.99, 5.024], [10.788, 4.829, 11.48], [4.044, 7.497, 4.104]], "Si": [[11.186, 10.634, 6.359], [3.653, 8.018, 2.602], [5.436, 11.371, 3.808], [10.302, 10.369, 1.555], [3.937, 1.571, 8.455], [8.128, 5.552, 8.594], [10.694, 7.853, 3.075], [6.666, 8.931, 9.244], [1.36, 2.84, 2.414], [2.634, 6.165, 9.852]]}}, "structure_relaxed_by_dft": {"cubic_cell_side_angstrom": 11.544, "positions_angstrom": {"La": [[1.467, 1.512, 6.144], [5.546, 7.65, 6.137], [3.977, 5.09, 3.701], [11.396, 4.412, 5.154], [9.228, 7.22, 6.034], [1.57, 11.253, 2.798], [10.665, 8.882, 9.11], [8.062, 5.298, 2.847], [8.17, 11.119, 10.691], [4.668, 10.898, 0.675], [3.289, 4.478, 7.331], [7.071, 3.995, 5.873], [7.152, 8.799, 2.854], [6.482, 0.128, 6.851], [9.612, 1.526, 7.912], [3.544, 9.392, 8.833], [6.928, 3.093, 10.295], [6.473, 2.29, 2.136], [1.42, 8.847, 0.244], [11.402, 4.69, 9.09], [0.683, 0.471, 10.196], [3.461, 3.184, 11.268], [9.327, 1.049, 4.345], [9.038, 6.565, 11.37], [1.544, 7.474, 5.862], [5.346, 6.526, 11.409], [9.981, 2.785, 0.805], [0.749, 5.711, 1.317]], "O": [[1.744, 5.151, 10.764], [10.474, 0.136, 2.427], [4.975, 5.221, 5.984], [5.5, 7.733, 9.158], [9.971, 11.069, 9.31], [9.071, 5.077, 5.031], [0.328, 7.063, 3.783], [9.566, 11.017, 6.204], [1.005, 3.536, 7.302], [1.315, 9.71, 9.551], [7.209, 5.58, 9.933], [3.642, 2.134, 6.907], [1.643, 2.013, 3.758], [2.558, 3.877, 2.007], [9.481, 8.442, 4.006], [8.239, 4.324, 0.715], [4.943, 2.672, 9.063], [2.211, 5.221, 5.252], [6.13, 4.17, 3.594], [7.911, 1.855, 6.208], [5.303, 4.289, 0.432], [0.035, 3.813, 2.61], [10.764, 2.19, 5.657], [2.412, 10.939, 0.372], [3.177, 6.626, 1.779], [11.207, 6.185, 6.56], [7.185, 7.005, 1.318], [7.121, 7.169, 4.508], [3.969, 5.247, 9.601], [8.404, 3.94, 8.291], [5.957, 10.005, 10.251], [11.231, 8.995, 6.711], [4.99, 1.553, 0.386], [4.446, 0.038, 8.213], [3.043, 7.554, 10.533], [10.07, 6.728, 2.038], [9.514, 6.313, 8.839], [6.751, 9.419, 7.657], [2.369, 9.021, 2.584], [5.875, 1.178, 4.513], [6.357, 11.222, 2.436], [7.395, 6.155, 7.242], [3.417, 8.43, 6.883], [1.107, 1.86, 1.115], [3.893, 11.384, 3.198], [10.812, 2.399, 9.865], [5.837, 10.088, 4.792], [11.017, 10.552, 0.131], [2.603, 1.626, 9.365], [8.756, 9.832, 1.33], [0.293, 0.017, 7.469], [7.999, 1.592, 0.252], [7.53, 1.006, 8.919], [1.842, 6.301, 8.407], [11.229, 9.15, 2.217], [8.621, 2.742, 2.985], [4.878, 8.625, 1.738], [11.256, 7.572, 10.953], [8.138, 8.61, 9.831], [0.494, 10.93, 4.978], [10.749, 4.82, 11.434], [4.023, 7.48, 4.092]], "Si": [[11.139, 10.584, 6.31], [3.618, 8.001, 2.593], [5.404, 11.339, 3.811], [10.259, 10.345, 1.542], [3.938, 1.564, 8.426], [8.093, 5.533, 8.57], [10.649, 7.849, 3.082], [6.644, 8.878, 9.211], [1.356, 2.839, 2.392], [2.635, 6.151, 9.816]]}}, "run_times": ["melt and quench on the learned potential PET-MAD-S 1.6 (with VASP's single points, to correct its pressure), 6 runs (100 to 103 atoms): 4,546 to 11,213 s each on 4 vCPUs (AMD EPYC, Intel Xeon).", "r²SCAN+rVV10 relaxation in VASP, 6 runs (100 to 103 atoms): 468 to 1,331 s each on 16 vCPUs (Intel Xeon).", "r²SCAN response to a field in VASP, 4 runs (100 to 103 atoms): 2,333 to 3,627 s each on 16 vCPUs (AMD EPYC, Intel Xeon).", "r²SCAN+rVV10 force constants in VASP, 4 runs (100 to 103 atoms): 811 to 2,081 s each on 16 vCPUs (AMD EPYC, Intel Xeon).", "r²SCAN+rVV10 elastic constants in VASP, 6 runs (100 to 103 atoms): 1,535 to 3,211 s each on 16 vCPUs (AMD EPYC, Intel Xeon).", "HSE06 levels in VASP, 4 runs (100 to 103 atoms): 346 to 565 s each on 16 vCPUs (AMD EPYC, Intel Xeon).", "r²SCAN optical spectrum in VASP, 4 runs (100 to 103 atoms): 1,201 to 2,173 s each on 16 vCPUs (AMD EPYC, Intel Xeon)."]}